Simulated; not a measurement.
{"formula": "Nd2Zr2O7", "space_group": "Fd-3m", "property": "the electronic and static permittivities, Born charges and optical vibrations at Γ", "method": {"name": "the dielectric response, starting from the crystal as relaxed in PBEsol", "program": "our DFT code", "run_in": "PBEsol", "as_run": ["Our DFT code calculated the response to a field and the vibrations at Γ by perturbation theory in PBEsol, for the relaxed crystal."], "by_quantity": ["birefringence: PBEsol, of the electrons alone, at long wavelengths; in size", "refractive index: PBEsol, of the electrons alone, at long wavelengths"], "in_general": "Perturbation theory gives the electronic permittivity and, except in most magnets, the Born charges. Where it can't take the ground state's functional, another stands in. Harmonic vibrations give the ions' part. Against measurements, r²SCAN's electronic permittivity was typically 5% off (HSE06's 2%), at worst 31% high or 66% low, and the top frequency 3%. Across 120 crystals, r²SCAN's static permittivity was typically 4% off below 20, and 21% above. Our DFT code gives the electrons' response and force constants. A repeat uses VASP. Our own scripts take slopes where runs give only forces or Berry phases, impose symmetry and sum rules, find the modes, and apply Gonze and Lee's formulas.", "caveats": ["Our PAW files hold the 4f electrons of Nd in the core, as those of a trivalent ion, so its 4f moments and levels are left out unless a method treats that shell by name."]}, "notes": ["Our DFT code calculated the response to a field and the vibrations at Γ by perturbation theory in PBEsol, for the relaxed crystal."], "values": {"electronic_permittivity": 4.88, "static_permittivity": 35.3, "refractive_index": 2.209, "birefringence": 0, "lowest_optical_vibration_at_Γ_in_cm⁻¹": 44, "highest_vibration_at_Γ_without_the_longitudinal_shift_in_cm⁻¹": 742, "highest_vibration_at_Γ_with_the_longitudinal_shift_in_cm⁻¹": 742}, "structure": {"origin_choice": 2, "cell": {"a": 10.645}, "sites": [["Nd", "16c", 0, 0, 0], ["Zr", "16d", 0.5, 0.5, 0.5], ["O", "8a", 0.125, 0.125, 0.125], ["O", "48f", 0.4147, 0.125, 0.125]], "relaxed_in": "PBEsol", "starting_structure": "a measured one from the Crystallography Open Database"}, "notes_on_the_results": {"notes": ["Electronic permittivity ε∞, with the ions held: 4.88. Well below the gap and above the vibrations, the mean gives a refractive index of 2.209.", "Born charges in e, as means over directions: Nd +4.13, Zr +5.69 (principal values +4.93, +6.08 and +6.08), O1 −2.82, O2 −2.81 (principal values −3.99, −2.49 and −1.94).", "Static permittivity, with the ions free and the cell held: 35.3. Of the 30.4 that the ions add to the mean, 9.38 comes from the vibration at 186 cm⁻¹ (kinetic energy 46% Zr, 42% O and 12% Nd), 9.20 from that at 120 cm⁻¹ (79% Nd and 14% O) and 7.79 from that at 326 cm⁻¹ (52% Zr and 39% O). The lowest vibration that adds 0.1 or more is at 90 cm⁻¹ (47% Zr, 41% Nd and 12% O), and adds 3.13. The polar vibrations' mean frequency, weighted by what each adds and taken over inverse squares, is 149 cm⁻¹.", "Optical vibrations at Γ, without the longitudinal shift, run from 44 to 742 cm⁻¹, and number 63. The lowest one's kinetic energy is 99% Nd, and the highest one's 100% O. With the field that a long polar wave brings, the polar vibrations reach 656 cm⁻¹ at most, so the highest frequency is still the 742 of one that isn't polar."]}, "run_times": {"this_calculation": ["Our DFT code, PBEsol DFPT Γ-point phonons, permittivity and Born charges with their ground state (22 atoms, 3×3×3 k-mesh, 4×4×4 k-mesh for the field's response in a reduced basis): 88 s on 16 vCPUs (AMD EPYC)."]}}